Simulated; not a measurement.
{"formula": "PbAsO2F", "space_group": "Cmcm", "property": "relaxed structure and formation energy", "method": {"name": "r²SCAN", "program": "dft", "known_error": "On oxides and halides in our tests, it missed measured formation enthalpies by 0.07 eV per atom and volumes by 1% on average. Its competing phases and elements may have used any of our builds. Put on one zero, their energies agreed within 0.13 meV per atom in nine of ten, but about one magnetic run in fifty ended in another state."}, "notes": ["The values with spin–orbit coupling rest on a further run, with no atom moved. All the others leave it out. In our tests on four compounds of Pb, formation energies lay 0.12 eV per atom below measured enthalpies on average without the coupling, and 0.03 below with it.", "The hull is built from a list of measured and predicted phases of these elements, in the same method. Most of those were relaxed by a learned potential and then loosely by DFT, which in a few left the potential's cell as it was.", "Without spin–orbit coupling, which lowers free atoms of Tl, Pb, Bi and Po, the cohesive energy is too high.", "The formation energy is relative to fcc Pb, black As (not its usual form), O₂ molecules and F₂ molecules.", "Our list of phases has no other structure of this formula, so none was compared.", "The gap in r²SCAN is typically 20 to 30% too narrow, by our tests.", "With spin–orbit coupling a gap in r²SCAN is usually too narrow, so it needn't be nearer the real one than the gap without."], "values": {"formation_energy_eV_per_atom": -1.561, "energy_above_hull_meV_per_atom": 145, "cohesive_energy_eV_per_atom": 4.01, "band_gap_eV": 2.66, "gap_is_direct": true, "least_direct_gap_eV": 2.66, "density_g_per_cm3": 7.27, "volume_Å3_per_atom": 15.22, "magnetic_order": "none", "formation_energy_with_spin_orbit_eV_per_atom": -1.489, "band_gap_with_spin_orbit_eV": 2.4, "least_direct_gap_with_spin_orbit_eV": 2.4, "dimensions_of_bonding": 3, "is_polar": false, "nearest_neighbours_Å": {"As–O": 1.9, "Pb–O": 2.57, "Pb–F": 2.73}, "neighbours": {"Pb": "4 O at 2.57 Å, 4 F (2 at 2.73 and 2 at 2.92 Å) and 1 As at 3.25 Å [2 more As at 3.63 Å]", "As": "4 O at 1.90 Å and 1 Pb at 3.25 Å", "O": "2 As at 1.90 Å (103° apart) and 2 Pb at 2.57 Å", "F": "4 Pb (2 at 2.73 and 2 at 2.92 Å)"}, "lowest_mixture_of_other_formulas": [{"formula": "PbAs2O4", "space_group": "P2_1/c", "share_of_atoms": 0.7, "formation_energy_eV_per_atom": -1.341, "structure_is_from": "the Materials Project"}, {"formula": "PbF2", "space_group": "Fm-3m", "share_of_atoms": 0.3, "formation_energy_eV_per_atom": -2.557, "structure_is_from": "the Materials Project"}], "energy_above_that_mixture_meV_per_atom": 145}, "structure": {"cell": {"a": 5.263, "b": 11.516, "c": 5.023}, "sites": [["Pb", "4c", 0, 0.1491, 0.25], ["As", "4c", 0, 0.4314, 0.25], ["O", "8e", 0.2748, 0, 0], ["F", "4c", 0, 0.7585, 0.25]], "relaxed_in": "r²SCAN", "before_relaxation": {"source": "a guess, made by putting other elements into a known structure and scaling its cell", "space_group": "Cmcm", "cell": {"a": 5.34, "b": 11.671, "c": 5.193}, "sites": [["Pb", "4c", 0, 0.1188, 0.25], ["As", "4c", 0, 0.4205, 0.25], ["O", "8e", 0.2817, 0, 0], ["F", "4c", 0, 0.7542, 0.25]]}}, "notes_on_the_results": {"notes": ["DFT reaches this structure both by itself and after a learned potential has taken the relaxation's first steps. No distortion of lower symmetry was looked for, except any that an order of spins or orbitals brings, so the crystal may be unstable against one.", "Through its 4 O and 4 F, Pb shares edges with 6 Pb and 2 As, and corners with 4 Pb and 4 As. Through its 4 O, As shares edges with 2 Pb and 2 As, and corners with 4 Pb.", "No moments survive from a start with parallel spins.", "The band gap is direct, at Γ."]}, "run_times": {"relaxation_and_ground_state": ["The learned potential PET-MAD, first guess at the structure, which DFT may not use (10 atoms): 12 s on 4 vCPUs (Intel Xeon).", "r²SCAN single point, 3 runs (10 atoms): from 4 s (48 k-points) to 15 s (64 k-points, spin-polarised) on 4 vCPUs (Intel Xeon), summing to 27 s.", "r²SCAN relaxation, 3 runs (10 atoms): from 8 s (48 k-points, 3 steps) to 20 s (64 k-points, 7 steps) on 4 vCPUs (Intel Xeon), summing to 45 s.", "r²SCAN relaxation (10 atoms, 256 k-points, 2 steps): 6 s on 16 vCPUs (Intel Xeon).", "r²SCAN single point with band energies, 2 runs (10 atoms, 64 k-points): 10 s (bands at 11 k-points) and 16 s (bands at 85 k-points) on 4 vCPUs (Intel Xeon).", "r²SCAN+SOC single point with band energies (10 atoms, 48 k-points, bands at 11 k-points): 14 s on 4 vCPUs (Intel Xeon).", "r²SCAN+SOC single point with band energies (10 atoms, 48 k-points, with a search for the band edges over many further k-points): 14 s on 16 vCPUs (Intel Xeon).", "Together these used 14 vCPU-minutes."]}}